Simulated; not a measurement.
{"formula": "HgCd4S5", "space_group": "R3m", "property": "refractive index and optical absorption", "method": {"name": "r²SCAN+rVV10 by independent particles, moved to HSE06's gap, without excitons, local fields, phonons or spin–orbit coupling", "program": "dft", "known_error": "In our tests on 54 crystals with direct gaps over 1.2 eV, it missed the refractive index measured below the gap by 3% on average, while Abbe numbers were about a quarter too high, and absorption near the edge was often only half the measured."}, "notes": ["If p, d or f levels of Hg form a band edge, spin–orbit coupling mixes them, which can shrink the spread between polarisations.", "The onsets share the error of HSE06's gap. In our tests on 150 semiconductors to which it gave 1 to 4 eV, HSE06 missed the measured gap by 0.3 eV on average, and was up to about 1 eV too narrow in ionic ones.", "The remaining notes are on the crystal's structure and ground state.", "Without spin–orbit coupling, a narrow gap in r²SCAN+rVV10 of a compound of Sb, Te, Hg or Tl can be too wide as well as too narrow."], "structure": {"cell": {"a": 4.145, "c": 50.699}, "sites": [["Hg", "3a", 0, 0, 0], ["Cd", "3a", 0, 0, 0.1997], ["Cd", "3a", 0, 0, 0.3999], ["Cd", "3a", 0, 0, 0.5994], ["Cd", "3a", 0, 0, 0.7998], ["S", "3a", 0, 0, 0.0503], ["S", "3a", 0, 0, 0.2497], ["S", "3a", 0, 0, 0.45], ["S", "3a", 0, 0, 0.6494], ["S", "3a", 0, 0, 0.8498]], "relaxed_in": "r²SCAN+rVV10", "starting_structure": "a calculated one from the Alexandria database"}, "values": {"refractive_index_at_long_wavelengths": 2.41, "electronic_permittivity": 5.82, "refractive_index_at_589_nm": 2.55, "refractive_index_at_589_nm_by_polarisation": {"across c": 2.52, "along c": 2.59}, "birefringence_at_long_wavelengths": 0.022, "birefringence_at_589_nm": 0.073, "abbe_number": null, "onset_of_direct_absorption_at_1_per_μm_eV": 1.57, "onset_above_band_gap_eV": 0.03, "onset_of_direct_absorption_at_10_per_μm_eV": 2.99, "direct_absorption_at_589_nm_per_μm": 6.7, "efficiency_of_an_ideal_solar_cell_0.5_μm_thick_by_direct_absorption_percent": 29.9}, "ground_state": {"method": "r²SCAN+rVV10", "program": "dft", "energy_above_hull_meV_per_atom": 12, "magnetic_order": "none"}, "notes_on_the_results": {"notes": ["Every transition is moved up by 0.62 eV, which makes the least direct gap 1.54 eV, as in HSE06. That is also its band gap.", "The transition across r²SCAN+rVV10's least direct gap, at Γ, is allowed: its Kane energy 2|p|²/m is 4.5 eV, as a mean over polarisations (6.7 across c and 0.00 along c). That is summed over the 2 transitions within about 0.03 eV of the lowest. Another strong transition lies only 0.13 eV higher, and isn't counted.", "Some polarisation reaches 1 per μm at 1.56 eV, and at 1.68 eV all of them do, a spread of 0.13 eV. By axis, it is first reached at 1.56 eV across c and 1.68 eV along c.", "Up to 9 eV, the mean ε₂, smoothed, has peaks of 4.9 at 4.5 eV, 8.8 at 6.8 eV, 7.8 at 7.9 eV and 7.5 at 8.6 eV.", "Light of 589 nm lies above the direct gap, so the index there is the real part of a complex one, which we haven't tested and which can change fast with the wavelength. The mean index doesn't rise from 656 nm to 486, where it is 2.64 and 2.52, so it has no Abbe number.", "Sunlight (AM1.5G) offers 27.6 mA/cm² above the band gap of 1.54 eV, of which a film 500 nm thick on a mirror, with no reflection at its front, absorbs 26.2. With only the radiative loss of a perfect absorber with that gap, a film's efficiency would be 29.9%."]}, "run_times": {"this_property": ["HSE06 single point (10 atoms, 100 k-points): 58 s on 16 vCPUs (AMD EPYC).", "r²SCAN+rVV10 single point with independent-particle optics, 2 runs (10 atoms, 169 k-points): 50 s (1 k-point for the optics, 16 empty bands) and 4.9 min (47 empty bands) on 4 vCPUs (Intel Xeon).", "Together these used 38 vCPU-minutes."]}}